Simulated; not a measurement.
{"formula": "Ag2Hg7P8I6", "space_group": "C2/m", "property": "refractive index and optical absorption", "method": {"name": "r²SCAN+rVV10 by independent particles, moved to HSE06's gap, without excitons, local fields, phonons or spin–orbit coupling", "program": "dft", "known_error": "In our tests on 54 crystals with direct gaps over 1.2 eV, it missed the refractive index measured below the gap by 3% on average, while Abbe numbers were about a quarter too high, and absorption near the edge was often only half the measured."}, "notes": ["Local fields, which are strong in a molecule or a molecular ion, would lower the index most along its bonds, and can halve the birefringence. If p, d or f levels of Hg and I form a band edge, spin–orbit coupling mixes them, which can brighten a weak or forbidden transition, though not one that parity forbids, and can shrink the spread between polarisations.", "The onsets share the error of HSE06's gap. In our tests on 80 compounds of Cu or Ag, HSE06 missed the measured gap by 0.35 eV on average, and was usually too narrow.", "Coordinates of k are in the reciprocal axes of the conventional cell.", "The remaining notes are on the crystal's structure and ground state.", "r²SCAN+rVV10 puts Cu's and Ag's filled d levels too high, so such a compound's gap is typically 0.6 to 1.1 eV too narrow, and can close."], "caution": "Some of these results are doubtful; see the notes after them.", "structure": {"cell": {"a": 13.153, "b": 11.06, "c": 8.396, "beta": 102.2}, "sites": [["Ag", "4e", 0.25, 0.25, 0], ["Hg", "2c", 0, 0, 0.5], ["Hg", "4i", 0.2713, 0, 0.3702], ["Hg", "8j", 0.0486, 0.3183, 0.2652], ["P", "4i", 0.0852, 0, 0.2433], ["P", "4i", 0.4377, 0, 0.566], ["P", "8j", 0.0795, 0.1581, 0.0792], ["I", "4i", 0.3538, 0, 0.0342], ["I", "8j", 0.162, 0.1978, 0.6491]], "relaxed_in": "r²SCAN+rVV10", "starting_structure": "a measured one from the Crystallography Open Database"}, "values": {"refractive_index_at_long_wavelengths": 3.1, "electronic_permittivity": 9.6, "refractive_index_at_589_nm": 3.34, "refractive_index_at_589_nm_by_polarisation": {"at 14° from c": 2.8, "at 26° from a": 3.52, "along b": 3.7}, "birefringence_at_long_wavelengths": 0.223, "birefringence_at_589_nm": 0.9, "abbe_number": null, "onset_of_direct_absorption_at_1_per_μm_eV": 1.67, "onset_above_band_gap_eV": 0.27, "onset_of_direct_absorption_at_10_per_μm_eV": 1.87, "direct_absorption_at_589_nm_per_μm": 8.2, "efficiency_of_an_ideal_solar_cell_0.5_μm_thick_by_direct_absorption_percent": 24.9}, "ground_state": {"method": "r²SCAN+rVV10", "program": "dft", "energy_above_hull_meV_per_atom": 0, "magnetic_order": "none"}, "notes_on_the_results": {"notes": ["Every transition is moved up by 0.51 eV, which makes the least direct gap 1.51 eV, as in HSE06. The band gap in HSE06 is 1.40 eV, and without phonons nothing is absorbed between the two.", "The transition across r²SCAN+rVV10's least direct gap, at the zone-boundary point k = (1, 0, −0.5), is forbidden or nearly so: its Kane energy 2|p|²/m is under 0.01 eV. The first transition at that point whose mean Kane energy is 1 eV or more lies 0.93 eV higher.", "Some polarisation reaches 1 per μm at 1.61 eV, and at 1.77 eV all of them do, a spread of 0.16 eV. The first polarisation lies along b and the last at 25° from a, 90° apart.", "Up to 9 eV, the mean ε₂, smoothed by 0.1 eV, has peaks of 3.7 at 1.9 eV and 13 at 4.4 eV.", "Light of 589 nm lies above the direct gap, so the index there is the real part of a complex one, which we haven't tested and which can change fast with the wavelength. The mean index rises by 0.0516 from 656 to 486 nm, for an Abbe number of 45.3, which doesn't count, since the crystal absorbs at or near those wavelengths.", "The mean indices, the absorption, its onsets and the efficiency are from n and k averaged over the three principal polarisations, whose permittivities are the eigenvalues of the complex tensor. The electronic permittivity is the mean of those eigenvalues in the static limit, and so needn't be the mean index squared. At 589 nm the three polarisations have indices of 2.80, 3.51 and 3.70, and coefficients 4πk/λ of 18, 1.8 and 4.5 per μm. The onsets that are given for single polarisations are for linear ones, which needn't be these. Where the polarisations differ much, a real film or powder can be far from their mean, depending on its grains' size and orientation.", "Sunlight (AM1.5G) offers 32.9 mA/cm² above the band gap of 1.40 eV, of which a film 500 nm thick on a mirror, with no reflection at its front, absorbs 24.7 by direct transitions. With only the radiative loss of a perfect absorber with that gap, a film's efficiency would be 24.9%.", "Spin–orbit coupling, which is left out, narrows the least direct gap by 0.05 eV, and may move the onsets by as much."]}, "run_times": {"this_property": ["HSE06 single point with band energies (23 atoms, 32 k-points, bands at 2 k-points): 53 s on 32 vCPUs (AMD EPYC).", "HSE06 single point (23 atoms, 32 k-points): 43 s on 32 vCPUs (AMD EPYC).", "r²SCAN+rVV10 single point with independent-particle optics (23 atoms, 75 k-points, 268 bands, k·p interpolation between the k-points): 81 s on 16 vCPUs (AMD EPYC).", "r²SCAN+rVV10 single point with independent-particle optics (23 atoms, 75 k-points, 1 k-point for the optics, 35 empty bands): 30 s on 16 vCPUs (AMD EPYC).", "Together these used 81 vCPU-minutes."]}}